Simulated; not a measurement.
{"material": "amorphous La₀.₈P₀.₂O₁.₇ on 4H-SiC", "family": "amorphous insulators on GaN and silicon carbide", "design": {"channel": "4H-SiC", "host": "La", "guest": "P", "share": 0.2, "nitrogen": 0}, "what": "one periodic stack of amorphous La₀.₈P₀.₂O₁.₇ and 4H-SiC(0001), with two interfaces", "formula": "La27C120H24O70P7Si120", "method": "Quenched from the melt with the learned potential PET-MAD, and partly relaxed in r²SCAN with the channel's inner planes held. The barriers use this stack's line-up, HSE06 edges for the channel, and dielectric-dependent PBE0 edges for the vibrating glass. The channel is two mirrored halves, whose backs are capped with hydrogen and face each other across a gap.", "check_against_measurements": {"summary": "Barriers for holes were compared with 18 photoemission values from three groups, mostly of simple oxides on GaN. A change of insulator within one group's values was 0.63 eV off, against 1.03 eV for predicting no change, but among the metal oxides alone it was hardly better than predicting no change. Barriers for electrons failed the same check (1.6 eV off, no better than no change), and oxynitrides, the interface's own dipole and the other properties are unchecked.", "properties": {"barrier for holes": {"bar": "missed, with an error in a change of 0.63 eV, where 0.5 was allowed and predicting no change gives 1.03", "least_change_taken_as_resolved": "0.65 eV"}}, "failed": {"barrier for electrons": "an error in a change of 1.63 eV, against a bar of 0.50 and 1.60 for predicting no change"}}, "known_limit": "Against 12 measured cases on GaN and SiC, ten of this method's conduction edges were within about 0.8 eV, as often high as low. MgO's was about 3 eV too low, and that of an oxide of Al and Ti 1.5 eV too high. So a change in the barrier for electrons between insulators was no better than predicting none.", "caveats": ["By our own rule, a cell is partly crystallised if its cations' strongest Bragg peak is over half a perfect crystal's. Glassy ones have 0.15 to 0.4 of it, and some lie between.", "The hybrid's gaps of these glasses can miss those of real films by about 2 eV either way. Silica's is 9.9 eV against a measured 8.9 (Afanas'ev and Stesmans, 2000), and MgO's barriers on GaN are 2.3 eV for holes and 0.1 for electrons, against a measured 1.2 and 2.8 (Supardan and colleagues, 2019)."], "quench_ps": 13.8, "partly_crystallised": false, "strongest_bragg_peak_of_the_cations": 0.498, "barriers_ev": {"electrons": 0.696, "holes": 2.04}, "r2scan_gap_at_one_k_point_ev": 0.014, "largest_force_left_ev_angstrom": 0.669, "structure_from_learned_potential": {"lattice_angstrom": [[9.228, 5.328, 0.0], [-9.228, 5.328, 0.0], [0.0, 0.0, 45.626]], "sites_fractional": [["Si", 0.9993, 0.5023, 0.6003], ["Si", 0.1639, 0.831, 0.6012], ["Si", 0.0013, 0.0001, 0.5912], ["Si", 0.1688, 0.3327, 0.6014], ["Si", 0.332, 0.667, 0.6021], ["Si", 0.3324, 0.1611, 0.6026], ["Si", 0.5009, 0.5036, 0.602], ["Si", 0.6723, 0.8374, 0.6004], ["Si", 0.5012, 0.9994, 0.6023], ["Si", 0.6676, 0.335, 0.6038], ["Si", 0.8292, 0.6694, 0.6002], ["Si", 0.8392, 0.1707, 0.6017], ["C", 0.167, 0.6677, 0.5866], ["C", 0.3333, 0.9978, 0.5875], ["C", 0.1698, 0.1672, 0.5865], ["C", 0.3329, 0.5003, 0.5874], ["C", 0.5016, 0.8336, 0.5876], ["C", 0.4986, 0.3323, 0.5887], ["C", 0.6647, 0.6682, 0.5861], ["C", 0.8359, 0.004, 0.5855], ["C", 0.6691, 0.168, 0.5883], ["C", 0.8311, 0.5014, 0.5872], ["C", 0.9995, 0.8324, 0.5855], ["C", 0.0031, 0.3353, 0.587], ["Si", 0.1673, 0.6669, 0.5457], ["Si", 0.334, 0.9997, 0.5461], ["Si", 0.1684, 0.1678, 0.5447], ["Si", 0.3332, 0.5005, 0.5461], ["Si", 0.4997, 0.833, 0.5462], ["Si", 0.5002, 0.333, 0.5467], ["Si", 0.6653, 0.6661, 0.5454], ["Si", 0.8327, 0.0007, 0.5443], ["Si", 0.667, 0.1674, 0.5466], ["Si", 0.832, 0.4994, 0.546], ["Si", 1.0, 0.8322, 0.5443], ["Si", 0.0005, 0.3341, 0.5458], ["C", 0.1667, 0.5, 0.5318], ["C", 0.3333, 0.8333, 0.5318], ["C", 0.1667, 1.0, 0.5318], ["C", 0.3333, 0.3333, 0.5318], ["C", 0.5, 0.6667, 0.5318], ["C", 0.5, 0.1667, 0.5318], ["C", 0.6667, 0.5, 0.5318], ["C", 0.8333, 0.8333, 0.5318], ["C", 0.6667, 1.0, 0.5318], ["C", 0.8333, 0.3333, 0.5318], ["C", 0.0, 0.6667, 0.5318], ["C", 0.0, 0.1667, 0.5318], ["Si", 0.1667, 0.5, 0.4903], ["Si", 0.3333, 0.8333, 0.4903], ["Si", 0.1667, 1.0, 0.4903], ["Si", 0.3333, 0.3333, 0.4903], ["Si", 0.5, 0.6667, 0.4903], ["Si", 0.5, 0.1667, 0.4903], ["Si", 0.6667, 0.5, 0.4903], ["Si", 0.8333, 0.8333, 0.4903], ["Si", 0.6667, 1.0, 0.4903], ["Si", 0.8333, 0.3333, 0.4903], ["Si", 0.0, 0.6667, 0.4903], ["Si", 0.0, 0.1667, 0.4903], ["C", 0.1667, 0.6667, 0.4764], ["C", 0.3333, 0.0, 0.4764], ["C", 0.1667, 0.1667, 0.4764], ["C", 0.3333, 0.5, 0.4764], ["C", 0.5, 0.8333, 0.4764], ["C", 0.5, 0.3333, 0.4764], ["C", 0.6667, 0.6667, 0.4764], ["C", 0.8333, 0.0, 0.4764], ["C", 0.6667, 0.1667, 0.4764], ["C", 0.8333, 0.5, 0.4764], ["C", 0.0, 0.8333, 0.4764], ["C", 0.0, 0.3333, 0.4764], ["Si", 0.1667, 0.6667, 0.4351], ["Si", 0.3333, 0.0, 0.4351], ["Si", 0.1667, 0.1667, 0.4351], ["Si", 0.3333, 0.5, 0.4351], ["Si", 0.5, 0.8333, 0.4351], ["Si", 0.5, 0.3333, 0.4351], ["Si", 0.6667, 0.6667, 0.4351], ["Si", 0.8333, 0.0, 0.4351], ["Si", 0.6667, 0.1667, 0.4351], ["Si", 0.8333, 0.5, 0.4351], ["Si", 0.0, 0.8333, 0.4351], ["Si", 0.0, 0.3333, 0.4351], ["C", 1.0, 0.5, 0.4214], ["C", 0.1667, 0.8333, 0.4214], ["C", 0.0, 0.0, 0.4214], ["C", 0.1667, 0.3333, 0.4214], ["C", 0.3333, 0.6667, 0.4214], ["C", 0.3333, 0.1667, 0.4214], ["C", 0.5, 0.5, 0.4214], ["C", 0.6667, 0.8333, 0.4214], ["C", 0.5, 1.0, 0.4214], ["C", 0.6667, 0.3333, 0.4214], ["C", 0.8333, 0.6667, 0.4214], ["C", 0.8333, 0.1667, 0.4214], ["Si", 1.0, 0.5, 0.3799], ["Si", 0.1667, 0.8333, 0.3799], ["Si", 0.0, 0.0, 0.3799], ["Si", 0.1667, 0.3333, 0.3799], ["Si", 0.3333, 0.6667, 0.3799], ["Si", 0.3333, 0.1667, 0.3799], ["Si", 0.5, 0.5, 0.3799], ["Si", 0.6667, 0.8333, 0.3799], ["Si", 0.5, 1.0, 0.3799], ["Si", 0.6667, 0.3333, 0.3799], ["Si", 0.8333, 0.6667, 0.3799], ["Si", 0.8333, 0.1667, 0.3799], ["C", 0.1667, 0.6667, 0.3661], ["C", 0.3333, 0.0, 0.3661], ["C", 0.1667, 0.1667, 0.3661], ["C", 0.3333, 0.5, 0.3661], ["C", 0.5, 0.8333, 0.3661], ["C", 0.5, 0.3333, 0.3661], ["C", 0.6667, 0.6667, 0.3661], ["C", 0.8333, 0.0, 0.3661], ["C", 0.6667, 0.1667, 0.3661], ["C", 0.8333, 0.5, 0.3661], ["C", 0.0, 0.8333, 0.3661], ["C", 0.0, 0.3333, 0.3661], ["H", 0.1667, 0.6667, 0.3426], ["H", 0.3333, 0.0, 0.3426], ["H", 0.1667, 0.1667, 0.3426], ["H", 0.3333, 0.5, 0.3426], ["H", 0.5, 0.8333, 0.3426], ["H", 0.5, 0.3333, 0.3426], ["H", 0.6667, 0.6667, 0.3426], ["H", 0.8333, 0.0, 0.3426], ["H", 0.6667, 0.1667, 0.3426], ["H", 0.8333, 0.5, 0.3426], ["H", 0.0, 0.8333, 0.3426], ["H", 0.0, 0.3333, 0.3426], ["Si", 0.9914, 0.493, 0.9977], ["Si", 0.1676, 0.8428, 0.9985], ["Si", 0.0012, 0.0068, 0.9996], ["Si", 0.1622, 0.3337, 0.9994], ["Si", 0.3388, 0.6668, 0.9973], ["Si", 0.333, 0.1773, 0.0002], ["Si", 0.5109, 0.5034, 0.0004], ["Si", 0.6719, 0.8334, 0.9991], ["Si", 0.4966, 0.0005, 0.9988], ["Si", 0.6598, 0.3252, 0.0002], ["Si", 0.8358, 0.6685, 0.0002], ["Si", 0.8257, 0.1615, 0.9993], ["C", 0.166, 0.667, 0.0102], ["C", 0.3334, 0.0057, 0.0131], ["C", 0.1655, 0.1707, 0.0143], ["C", 0.3359, 0.5001, 0.0123], ["C", 0.5014, 0.834, 0.0122], ["C", 0.501, 0.3351, 0.015], ["C", 0.6711, 0.6701, 0.0146], ["C", 0.8327, 0.0004, 0.014], ["C", 0.6625, 0.1624, 0.0143], ["C", 0.83, 0.4973, 0.0131], ["C", 0.0011, 0.8373, 0.0135], ["C", 0.9951, 0.3315, 0.0132], ["Si", 0.1665, 0.6666, 0.0536], ["Si", 0.3334, 0.0011, 0.0547], ["Si", 0.1663, 0.1674, 0.0552], ["Si", 0.3338, 0.5001, 0.0544], ["Si", 0.5003, 0.8334, 0.0543], ["Si", 0.5002, 0.3336, 0.0555], ["Si", 0.6676, 0.6675, 0.0554], ["Si", 0.8331, 1.0, 0.055], ["Si", 0.6657, 0.1655, 0.0552], ["Si", 0.8328, 0.4993, 0.0547], ["Si", 0.0004, 0.8342, 0.0548], ["Si", 0.9989, 0.3329, 0.0547], ["C", 0.1667, 0.5, 0.0689], ["C", 0.3333, 0.8333, 0.0689], ["C", 0.1667, 1.0, 0.0689], ["C", 0.3333, 0.3333, 0.0689], ["C", 0.5, 0.6667, 0.0689], ["C", 0.5, 0.1667, 0.0689], ["C", 0.6667, 0.5, 0.0689], ["C", 0.8333, 0.8333, 0.0689], ["C", 0.6667, 1.0, 0.0689], ["C", 0.8333, 0.3333, 0.0689], ["C", 0.0, 0.6667, 0.0689], ["C", 0.0, 0.1667, 0.0689], ["Si", 0.1667, 0.5, 0.1104], ["Si", 0.3333, 0.8333, 0.1104], ["Si", 0.1667, 1.0, 0.1104], ["Si", 0.3333, 0.3333, 0.1104], ["Si", 0.5, 0.6667, 0.1104], ["Si", 0.5, 0.1667, 0.1104], ["Si", 0.6667, 0.5, 0.1104], ["Si", 0.8333, 0.8333, 0.1104], ["Si", 0.6667, 1.0, 0.1104], ["Si", 0.8333, 0.3333, 0.1104], ["Si", 0.0, 0.6667, 0.1104], ["Si", 0.0, 0.1667, 0.1104], ["C", 0.1667, 0.6667, 0.1242], ["C", 0.3333, 0.0, 0.1242], ["C", 0.1667, 0.1667, 0.1242], ["C", 0.3333, 0.5, 0.1242], ["C", 0.5, 0.8333, 0.1242], ["C", 0.5, 0.3333, 0.1242], ["C", 0.6667, 0.6667, 0.1242], ["C", 0.8333, 0.0, 0.1242], ["C", 0.6667, 0.1667, 0.1242], ["C", 0.8333, 0.5, 0.1242], ["C", 0.0, 0.8333, 0.1242], ["C", 0.0, 0.3333, 0.1242], ["Si", 0.1667, 0.6667, 0.1656], ["Si", 0.3333, 0.0, 0.1656], ["Si", 0.1667, 0.1667, 0.1656], ["Si", 0.3333, 0.5, 0.1656], ["Si", 0.5, 0.8333, 0.1656], ["Si", 0.5, 0.3333, 0.1656], ["Si", 0.6667, 0.6667, 0.1656], ["Si", 0.8333, 0.0, 0.1656], ["Si", 0.6667, 0.1667, 0.1656], ["Si", 0.8333, 0.5, 0.1656], ["Si", 0.0, 0.8333, 0.1656], ["Si", 0.0, 0.3333, 0.1656], ["C", 1.0, 0.5, 0.1792], ["C", 0.1667, 0.8333, 0.1792], ["C", 0.0, 0.0, 0.1792], ["C", 0.1667, 0.3333, 0.1792], ["C", 0.3333, 0.6667, 0.1792], ["C", 0.3333, 0.1667, 0.1792], ["C", 0.5, 0.5, 0.1792], ["C", 0.6667, 0.8333, 0.1792], ["C", 0.5, 1.0, 0.1792], ["C", 0.6667, 0.3333, 0.1792], ["C", 0.8333, 0.6667, 0.1792], ["C", 0.8333, 0.1667, 0.1792], ["Si", 1.0, 0.5, 0.2207], ["Si", 0.1667, 0.8333, 0.2207], ["Si", 0.0, 0.0, 0.2207], ["Si", 0.1667, 0.3333, 0.2207], ["Si", 0.3333, 0.6667, 0.2207], ["Si", 0.3333, 0.1667, 0.2207], ["Si", 0.5, 0.5, 0.2207], ["Si", 0.6667, 0.8333, 0.2207], ["Si", 0.5, 1.0, 0.2207], ["Si", 0.6667, 0.3333, 0.2207], ["Si", 0.8333, 0.6667, 0.2207], ["Si", 0.8333, 0.1667, 0.2207], ["C", 0.1667, 0.6667, 0.2346], ["C", 0.3333, 0.0, 0.2346], ["C", 0.1667, 0.1667, 0.2346], ["C", 0.3333, 0.5, 0.2346], ["C", 0.5, 0.8333, 0.2346], ["C", 0.5, 0.3333, 0.2346], ["C", 0.6667, 0.6667, 0.2346], ["C", 0.8333, 0.0, 0.2346], ["C", 0.6667, 0.1667, 0.2346], ["C", 0.8333, 0.5, 0.2346], ["C", 0.0, 0.8333, 0.2346], ["C", 0.0, 0.3333, 0.2346], ["H", 0.1667, 0.6667, 0.258], ["H", 0.3333, 0.0, 0.258], ["H", 0.1667, 0.1667, 0.258], ["H", 0.3333, 0.5, 0.258], ["H", 0.5, 0.8333, 0.258], ["H", 0.5, 0.3333, 0.258], ["H", 0.6667, 0.6667, 0.258], ["H", 0.8333, 0.0, 0.258], ["H", 0.6667, 0.1667, 0.258], ["H", 0.8333, 0.5, 0.258], ["H", 0.0, 0.8333, 0.258], ["H", 0.0, 0.3333, 0.258], ["O", 0.3494, 0.5169, 0.6919], ["La", 0.8111, 0.9593, 0.8591], ["La", 0.3646, 0.0821, 0.9288], ["O", 0.8071, 0.1479, 0.964], ["La", 0.0898, 0.6692, 0.741], ["O", 0.7033, 0.8632, 0.635], ["O", 0.3589, 0.9666, 0.8248], ["O", 0.2617, 0.7813, 0.7823], ["O", 0.9383, 0.4885, 0.8007], ["P", 0.5825, 0.7806, 0.797], ["O", 0.9545, 0.66, 0.9069], ["O", 0.9737, 0.478, 0.9616], ["O", 0.5049, 0.5162, 0.6374], ["O", 0.8982, 0.3544, 0.6962], ["P", 0.6739, 0.2122, 0.8742], ["La", 0.3604, 0.4338, 0.9342], ["O", 0.7336, 0.1377, 0.8532], ["La", 0.983, 0.0343, 0.6649], ["O", 0.0431, 0.1999, 0.869], ["O", 0.4318, 0.3655, 0.7395], ["O", 0.8555, 0.1661, 0.6369], ["La", 0.1766, 0.5041, 0.8065], ["O", 0.9649, 0.2387, 0.7937], ["La", 0.4185, 0.5629, 0.7403], ["O", 0.1405, 0.6717, 0.6919], ["O", 0.6707, 0.3357, 0.6394], ["O", 0.4149, 0.6995, 0.8926], ["O", 0.1842, 0.1831, 0.9116], ["O", 0.9878, 0.8575, 0.692], ["La", 0.6027, 0.5472, 0.8614], ["O", 0.7296, 0.7424, 0.8859], ["P", 0.2184, 0.8638, 0.806], ["O", 0.8315, 0.6944, 0.6346], ["O", 0.5115, 0.2053, 0.7008], ["O", 0.559, 0.1001, 0.8947], ["O", 0.1723, 0.8631, 0.9627], ["La", 0.7236, 0.2162, 0.8034], ["O", 0.4914, 0.1664, 0.7732], ["O", 0.0086, 0.0734, 0.7617], ["O", 0.8056, 0.014, 0.9087], ["O", 0.2675, 0.1709, 0.8609], ["La", 0.6531, 0.368, 0.7383], ["La", 0.1341, 0.4644, 0.6697], ["O", 0.1993, 0.6238, 0.8562], ["La", 0.5752, 0.8962, 0.9295], ["O", 0.003, 0.0213, 0.9644], ["La", 0.5396, 0.7382, 0.6704], ["La", 0.1564, 0.6748, 0.9349], ["O", 0.1823, 0.4786, 0.9011], ["O", 0.601, 0.9338, 0.7962], ["O", 0.9724, 0.0249, 0.8162], ["O", 0.5311, 0.416, 0.9034], ["P", 0.1364, 0.1382, 0.8797], ["O", 0.3269, 0.6657, 0.6377], ["La", 0.4926, 0.9712, 0.7475], ["La", 0.6883, 0.1575, 0.6724], ["O", 0.1523, 0.3376, 0.9636], ["La", 0.4015, 0.3313, 0.6728], ["O", 0.1602, 0.4903, 0.7537], ["La", 0.9536, 0.2412, 0.7323], ["La", 0.9049, 0.6097, 0.6709], ["O", 0.2522, 0.8713, 0.9022], ["La", 0.2978, 0.9128, 0.675], ["P", 0.2857, 0.5762, 0.8764], ["O", 0.4232, 0.6538, 0.795], ["O", 0.1658, 0.1926, 0.6985], ["O", 0.9977, 0.505, 0.6354], ["O", 0.8474, 0.6212, 0.8337], ["O", 0.4839, 0.9947, 0.9627], ["O", 0.1409, 0.8233, 0.636], ["O", 0.2681, 0.9231, 0.7282], ["O", 0.8441, 0.6714, 0.9646], ["La", 0.8989, 0.8533, 0.9302], ["O", 0.312, 0.1441, 0.638], ["O", 0.6837, 0.8289, 0.9632], ["P", 0.8475, 0.5693, 0.8024], ["O", 0.0341, 0.9682, 0.8796], ["O", 0.9048, 0.6869, 0.779], ["O", 0.1715, 0.3139, 0.6365], ["O", 0.6911, 0.4435, 0.7945], ["O", 0.5407, 0.5107, 0.9653], ["La", 0.252, 0.1222, 0.741], ["O", 0.798, 0.3287, 0.8926], ["O", 0.34, 0.4981, 0.8558], ["O", 0.6453, 0.7631, 0.7677], ["O", 0.6411, 0.301, 0.9652], ["O", 0.2015, 0.2514, 0.7952], ["O", 0.837, 0.0379, 0.7005], ["O", 0.5025, 0.9108, 0.6987], ["O", 0.6324, 0.6691, 0.7102], ["O", 0.3338, 0.2048, 0.9651], ["La", 0.7392, 0.4706, 0.9319], ["O", 0.6503, 0.7589, 0.8245], ["P", 0.0357, 0.1403, 0.7933], ["La", 0.8389, 0.8069, 0.7331], ["La", 0.0845, 0.7749, 0.8663], ["O", 0.6121, 0.2779, 0.8513], ["O", 0.7352, 0.1948, 0.752], ["O", 0.3516, 0.6661, 0.961], ["La", 0.9618, 0.2457, 0.9274], ["La", 0.3831, 0.1907, 0.8165], ["O", 0.4988, 0.9962, 0.6379], ["O", 0.8524, 0.587, 0.7229], ["O", 0.1994, 0.9821, 0.7881]]}, "structure_after_r2scan": {"lattice_angstrom": [[9.228, 5.328, 0.0], [-9.228, 5.328, 0.0], [0.0, 0.0, 45.626]], "sites_fractional": [["Si", 0.001, 0.5007, 0.6003], ["Si", 0.164, 0.8317, 0.6011], ["Si", 0.0011, 0.0005, 0.5902], ["Si", 0.172, 0.3324, 0.6001], ["Si", 0.3335, 0.6671, 0.6029], ["Si", 0.3295, 0.1579, 0.6012], ["Si", 0.5016, 0.5019, 0.6017], ["Si", 0.6697, 0.8372, 0.6012], ["Si", 0.4985, 0.9984, 0.6015], ["Si", 0.6678, 0.3332, 0.6044], ["Si", 0.8312, 0.6721, 0.6021], ["Si", 0.8425, 0.1702, 0.6017], ["C", 0.1677, 0.6672, 0.5874], ["C", 0.3322, 0.9963, 0.5867], ["C", 0.169, 0.166, 0.5854], ["C", 0.3354, 0.5018, 0.5874], ["C", 0.5005, 0.8329, 0.5878], ["C", 0.4989, 0.3307, 0.589], ["C", 0.6663, 0.6685, 0.5872], ["C", 0.8344, 0.0017, 0.5859], ["C", 0.67, 0.1673, 0.589], ["C", 0.8319, 0.502, 0.5886], ["C", 0.9988, 0.8321, 0.586], ["C", 0.0045, 0.3348, 0.5868], ["Si", 0.168, 0.6671, 0.546], ["Si", 0.3337, 0.9992, 0.5457], ["Si", 0.168, 0.1675, 0.544], ["Si", 0.3339, 0.5014, 0.5461], ["Si", 0.4993, 0.8324, 0.5462], ["Si", 0.5004, 0.3326, 0.5467], ["Si", 0.6659, 0.6663, 0.5459], ["Si", 0.8324, 0.0003, 0.5443], ["Si", 0.6675, 0.1677, 0.5467], ["Si", 0.832, 0.4999, 0.5465], ["Si", 0.9997, 0.832, 0.5443], ["Si", 0.0008, 0.3341, 0.5457], ["C", 0.1667, 0.5, 0.5318], ["C", 0.3333, 0.8333, 0.5318], ["C", 0.1667, 1.0, 0.5318], ["C", 0.3333, 0.3333, 0.5318], ["C", 0.5, 0.6667, 0.5318], ["C", 0.5, 0.1667, 0.5318], ["C", 0.6667, 0.5, 0.5318], ["C", 0.8333, 0.8333, 0.5318], ["C", 0.6667, 1.0, 0.5318], ["C", 0.8333, 0.3333, 0.5318], ["C", 0.0, 0.6667, 0.5318], ["C", 0.0, 0.1667, 0.5318], ["Si", 0.1667, 0.5, 0.4903], ["Si", 0.3333, 0.8333, 0.4903], ["Si", 0.1667, 1.0, 0.4903], ["Si", 0.3333, 0.3333, 0.4903], ["Si", 0.5, 0.6667, 0.4903], ["Si", 0.5, 0.1667, 0.4903], ["Si", 0.6667, 0.5, 0.4903], ["Si", 0.8333, 0.8333, 0.4903], ["Si", 0.6667, 1.0, 0.4903], ["Si", 0.8333, 0.3333, 0.4903], ["Si", 0.0, 0.6667, 0.4903], ["Si", 0.0, 0.1667, 0.4903], ["C", 0.1667, 0.6667, 0.4764], ["C", 0.3333, 0.0, 0.4764], ["C", 0.1667, 0.1667, 0.4764], ["C", 0.3333, 0.5, 0.4764], ["C", 0.5, 0.8333, 0.4764], ["C", 0.5, 0.3333, 0.4764], ["C", 0.6667, 0.6667, 0.4764], ["C", 0.8333, 0.0, 0.4764], ["C", 0.6667, 0.1667, 0.4764], ["C", 0.8333, 0.5, 0.4764], ["C", 0.0, 0.8333, 0.4764], ["C", 0.0, 0.3333, 0.4764], ["Si", 0.1667, 0.6667, 0.4351], ["Si", 0.3333, 0.0, 0.4351], ["Si", 0.1667, 0.1667, 0.4351], ["Si", 0.3333, 0.5, 0.4351], ["Si", 0.5, 0.8333, 0.4351], ["Si", 0.5, 0.3333, 0.4351], ["Si", 0.6667, 0.6667, 0.4351], ["Si", 0.8333, 0.0, 0.4351], ["Si", 0.6667, 0.1667, 0.4351], ["Si", 0.8333, 0.5, 0.4351], ["Si", 0.0, 0.8333, 0.4351], ["Si", 0.0, 0.3333, 0.4351], ["C", 1.0, 0.5, 0.4214], ["C", 0.1667, 0.8333, 0.4214], ["C", 0.0, 0.0, 0.4214], ["C", 0.1667, 0.3333, 0.4214], ["C", 0.3333, 0.6667, 0.4214], ["C", 0.3333, 0.1667, 0.4214], ["C", 0.5, 0.5, 0.4214], ["C", 0.6667, 0.8333, 0.4214], ["C", 0.5, 1.0, 0.4214], ["C", 0.6667, 0.3333, 0.4214], ["C", 0.8333, 0.6667, 0.4214], ["C", 0.8333, 0.1667, 0.4214], ["Si", 1.0, 0.5, 0.3799], ["Si", 0.1667, 0.8333, 0.3799], ["Si", 0.0, 0.0, 0.3799], ["Si", 0.1667, 0.3333, 0.3799], ["Si", 0.3333, 0.6667, 0.3799], ["Si", 0.3333, 0.1667, 0.3799], ["Si", 0.5, 0.5, 0.3799], ["Si", 0.6667, 0.8333, 0.3799], ["Si", 0.5, 1.0, 0.3799], ["Si", 0.6667, 0.3333, 0.3799], ["Si", 0.8333, 0.6667, 0.3799], ["Si", 0.8333, 0.1667, 0.3799], ["C", 0.1667, 0.6667, 0.3661], ["C", 0.3333, 0.0, 0.3661], ["C", 0.1667, 0.1667, 0.3661], ["C", 0.3333, 0.5, 0.3661], ["C", 0.5, 0.8333, 0.3661], ["C", 0.5, 0.3333, 0.3661], ["C", 0.6667, 0.6667, 0.3661], ["C", 0.8333, 0.0, 0.3661], ["C", 0.6667, 0.1667, 0.3661], ["C", 0.8333, 0.5, 0.3661], ["C", 0.0, 0.8333, 0.3661], ["C", 0.0, 0.3333, 0.3661], ["H", 0.1667, 0.6667, 0.3426], ["H", 0.3333, 0.0, 0.3426], ["H", 0.1667, 0.1667, 0.3426], ["H", 0.3333, 0.5, 0.3426], ["H", 0.5, 0.8333, 0.3426], ["H", 0.5, 0.3333, 0.3426], ["H", 0.6667, 0.6667, 0.3426], ["H", 0.8333, 0.0, 0.3426], ["H", 0.6667, 0.1667, 0.3426], ["H", 0.8333, 0.5, 0.3426], ["H", 0.0, 0.8333, 0.3426], ["H", 0.0, 0.3333, 0.3426], ["Si", 0.9923, 0.4935, 0.998], ["Si", 0.1659, 0.8408, 0.9981], ["Si", 0.0006, 0.0064, 0.9992], ["Si", 0.1636, 0.3335, 0.9992], ["Si", 0.3403, 0.6665, 0.9979], ["Si", 0.3329, 0.1746, 0.9996], ["Si", 0.5079, 0.5023, 0.0007], ["Si", 0.672, 0.8329, 0.9994], ["Si", 0.4969, 0.9992, 0.9985], ["Si", 0.6601, 0.3262, 0.0005], ["Si", 0.833, 0.6655, 0.0], ["Si", 0.8275, 0.163, 0.999], ["C", 0.166, 0.6663, 0.0104], ["C", 0.3322, 0.0032, 0.0128], ["C", 0.165, 0.1688, 0.014], ["C", 0.3341, 0.4987, 0.0129], ["C", 0.5016, 0.8334, 0.0126], ["C", 0.499, 0.3332, 0.015], ["C", 0.6692, 0.668, 0.0147], ["C", 0.8325, 0.0002, 0.014], ["C", 0.6624, 0.1615, 0.0141], ["C", 0.8296, 0.4963, 0.0135], ["C", 0.9986, 0.8352, 0.0131], ["C", 0.9958, 0.3309, 0.0132], ["Si", 0.1669, 0.6669, 0.0536], ["Si", 0.3337, 0.0012, 0.0544], ["Si", 0.1667, 0.1674, 0.0549], ["Si", 0.3338, 0.5, 0.0545], ["Si", 0.5009, 0.8339, 0.0543], ["Si", 0.5001, 0.3336, 0.0554], ["Si", 0.6677, 0.6675, 0.0553], ["Si", 0.8336, 0.0005, 0.0549], ["Si", 0.6661, 0.1656, 0.055], ["Si", 0.833, 0.4995, 0.0547], ["Si", 0.0002, 0.8344, 0.0546], ["Si", 0.9993, 0.333, 0.0545], ["C", 0.1667, 0.5, 0.0689], ["C", 0.3333, 0.8333, 0.0689], ["C", 0.1667, 1.0, 0.0689], ["C", 0.3333, 0.3333, 0.0689], ["C", 0.5, 0.6667, 0.0689], ["C", 0.5, 0.1667, 0.0689], ["C", 0.6667, 0.5, 0.0689], ["C", 0.8333, 0.8333, 0.0689], ["C", 0.6667, 1.0, 0.0689], ["C", 0.8333, 0.3333, 0.0689], ["C", 0.0, 0.6667, 0.0689], ["C", 0.0, 0.1667, 0.0689], ["Si", 0.1667, 0.5, 0.1104], ["Si", 0.3333, 0.8333, 0.1104], ["Si", 0.1667, 1.0, 0.1104], ["Si", 0.3333, 0.3333, 0.1104], ["Si", 0.5, 0.6667, 0.1104], ["Si", 0.5, 0.1667, 0.1104], ["Si", 0.6667, 0.5, 0.1104], ["Si", 0.8333, 0.8333, 0.1104], ["Si", 0.6667, 1.0, 0.1104], ["Si", 0.8333, 0.3333, 0.1104], ["Si", 0.0, 0.6667, 0.1104], ["Si", 0.0, 0.1667, 0.1104], ["C", 0.1667, 0.6667, 0.1242], ["C", 0.3333, 0.0, 0.1242], ["C", 0.1667, 0.1667, 0.1242], ["C", 0.3333, 0.5, 0.1242], ["C", 0.5, 0.8333, 0.1242], ["C", 0.5, 0.3333, 0.1242], ["C", 0.6667, 0.6667, 0.1242], ["C", 0.8333, 0.0, 0.1242], ["C", 0.6667, 0.1667, 0.1242], ["C", 0.8333, 0.5, 0.1242], ["C", 0.0, 0.8333, 0.1242], ["C", 0.0, 0.3333, 0.1242], ["Si", 0.1667, 0.6667, 0.1656], ["Si", 0.3333, 0.0, 0.1656], ["Si", 0.1667, 0.1667, 0.1656], ["Si", 0.3333, 0.5, 0.1656], ["Si", 0.5, 0.8333, 0.1656], ["Si", 0.5, 0.3333, 0.1656], ["Si", 0.6667, 0.6667, 0.1656], ["Si", 0.8333, 0.0, 0.1656], ["Si", 0.6667, 0.1667, 0.1656], ["Si", 0.8333, 0.5, 0.1656], ["Si", 0.0, 0.8333, 0.1656], ["Si", 0.0, 0.3333, 0.1656], ["C", 1.0, 0.5, 0.1792], ["C", 0.1667, 0.8333, 0.1792], ["C", 0.0, 0.0, 0.1792], ["C", 0.1667, 0.3333, 0.1792], ["C", 0.3333, 0.6667, 0.1792], ["C", 0.3333, 0.1667, 0.1792], ["C", 0.5, 0.5, 0.1792], ["C", 0.6667, 0.8333, 0.1792], ["C", 0.5, 1.0, 0.1792], ["C", 0.6667, 0.3333, 0.1792], ["C", 0.8333, 0.6667, 0.1792], ["C", 0.8333, 0.1667, 0.1792], ["Si", 1.0, 0.5, 0.2207], ["Si", 0.1667, 0.8333, 0.2207], ["Si", 0.0, 0.0, 0.2207], ["Si", 0.1667, 0.3333, 0.2207], ["Si", 0.3333, 0.6667, 0.2207], ["Si", 0.3333, 0.1667, 0.2207], ["Si", 0.5, 0.5, 0.2207], ["Si", 0.6667, 0.8333, 0.2207], ["Si", 0.5, 1.0, 0.2207], ["Si", 0.6667, 0.3333, 0.2207], ["Si", 0.8333, 0.6667, 0.2207], ["Si", 0.8333, 0.1667, 0.2207], ["C", 0.1667, 0.6667, 0.2346], ["C", 0.3333, 0.0, 0.2346], ["C", 0.1667, 0.1667, 0.2346], ["C", 0.3333, 0.5, 0.2346], ["C", 0.5, 0.8333, 0.2346], ["C", 0.5, 0.3333, 0.2346], ["C", 0.6667, 0.6667, 0.2346], ["C", 0.8333, 0.0, 0.2346], ["C", 0.6667, 0.1667, 0.2346], ["C", 0.8333, 0.5, 0.2346], ["C", 0.0, 0.8333, 0.2346], ["C", 0.0, 0.3333, 0.2346], ["H", 0.1667, 0.6667, 0.258], ["H", 0.3333, 0.0, 0.258], ["H", 0.1667, 0.1667, 0.258], ["H", 0.3333, 0.5, 0.258], ["H", 0.5, 0.8333, 0.258], ["H", 0.5, 0.3333, 0.258], ["H", 0.6667, 0.6667, 0.258], ["H", 0.8333, 0.0, 0.258], ["H", 0.6667, 0.1667, 0.258], ["H", 0.8333, 0.5, 0.258], ["H", 0.0, 0.8333, 0.258], ["H", 0.0, 0.3333, 0.258], ["O", 0.3382, 0.494, 0.6934], ["La", 0.806, 0.9244, 0.8583], ["La", 0.3678, 0.0792, 0.9272], ["O", 0.8126, 0.1519, 0.9636], ["La", 0.0735, 0.6238, 0.7399], ["O", 0.6925, 0.8628, 0.6363], ["O", 0.2967, 0.9294, 0.8284], ["O", 0.2127, 0.7229, 0.7894], ["O", 0.9172, 0.4433, 0.8021], ["P", 0.5574, 0.7406, 0.7974], ["O", 0.9646, 0.6503, 0.9077], ["O", 0.9746, 0.4794, 0.9621], ["O", 0.5078, 0.509, 0.6375], ["O", 0.885, 0.3083, 0.6949], ["P", 0.6763, 0.1901, 0.8744], ["La", 0.3623, 0.421, 0.933], ["O", 0.7285, 0.1052, 0.8543], ["La", 0.9767, 0.9801, 0.6659], ["O", 0.0405, 0.1799, 0.8649], ["O", 0.4033, 0.303, 0.7539], ["O", 0.8644, 0.1651, 0.637], ["La", 0.1537, 0.4526, 0.8081], ["O", 0.9356, 0.186, 0.7919], ["La", 0.3939, 0.503, 0.7418], ["O", 0.1113, 0.6235, 0.6906], ["O", 0.6711, 0.3327, 0.6407], ["O", 0.4132, 0.6795, 0.8934], ["O", 0.1849, 0.1709, 0.908], ["O", 0.0244, 0.8559, 0.7019], ["La", 0.5962, 0.5105, 0.8614], ["O", 0.7377, 0.7103, 0.8846], ["P", 0.1916, 0.8423, 0.8036], ["O", 0.8367, 0.6986, 0.6375], ["O", 0.469, 0.1707, 0.7033], ["O", 0.5647, 0.0848, 0.8964], ["O", 0.1653, 0.856, 0.9623], ["La", 0.7072, 0.1736, 0.8045], ["O", 0.4939, 0.1101, 0.7788], ["O", 0.0101, 0.0427, 0.7607], ["O", 0.8073, 0.9876, 0.9084], ["O", 0.2751, 0.1672, 0.857], ["La", 0.6297, 0.3271, 0.7389], ["La", 0.1185, 0.4229, 0.669], ["O", 0.2013, 0.603, 0.8553], ["La", 0.5731, 0.8845, 0.9296], ["O", 0.0015, 0.0207, 0.9637], ["La", 0.5474, 0.7028, 0.6716], ["La", 0.1653, 0.6678, 0.9357], ["O", 0.1763, 0.4641, 0.9017], ["O", 0.5679, 0.8899, 0.8], ["O", 0.9526, 0.9748, 0.8139], ["O", 0.5308, 0.3852, 0.9045], ["P", 0.1411, 0.1262, 0.8755], ["O", 0.3318, 0.6663, 0.6392], ["La", 0.5032, 0.9307, 0.7458], ["La", 0.6803, 0.1199, 0.6693], ["O", 0.1567, 0.3373, 0.9634], ["La", 0.3921, 0.3091, 0.669], ["O", 0.1426, 0.447, 0.7543], ["La", 0.9419, 0.1964, 0.7312], ["La", 0.8763, 0.5563, 0.6698], ["O", 0.2553, 0.8604, 0.9024], ["La", 0.2914, 0.8508, 0.6731], ["P", 0.2841, 0.5564, 0.8769], ["O", 0.4, 0.6086, 0.7954], ["O", 0.148, 0.1747, 0.6962], ["O", 0.9992, 0.4949, 0.6357], ["O", 0.8417, 0.5885, 0.8343], ["O", 0.4829, 0.9888, 0.9624], ["O", 0.1387, 0.8263, 0.6362], ["O", 0.2761, 0.8626, 0.7297], ["O", 0.8358, 0.6607, 0.9643], ["La", 0.9089, 0.8443, 0.9303], ["O", 0.302, 0.1336, 0.6363], ["O", 0.6857, 0.8284, 0.9638], ["P", 0.831, 0.5281, 0.8034], ["O", 0.0432, 0.9551, 0.8766], ["O", 0.8888, 0.6438, 0.7794], ["O", 0.1862, 0.3131, 0.6349], ["O", 0.6706, 0.408, 0.7965], ["O", 0.5311, 0.5086, 0.9656], ["La", 0.2296, 0.0592, 0.7312], ["O", 0.804, 0.3092, 0.8916], ["O", 0.3367, 0.4707, 0.8585], ["O", 0.6138, 0.7409, 0.7654], ["O", 0.6404, 0.3018, 0.9656], ["O", 0.1748, 0.2198, 0.7996], ["O", 0.8244, 0.9638, 0.7023], ["O", 0.5143, 0.8854, 0.6958], ["O", 0.6158, 0.5955, 0.7123], ["O", 0.3323, 0.1968, 0.9644], ["La", 0.7522, 0.4578, 0.9308], ["O", 0.6372, 0.7158, 0.8223], ["P", 0.0176, 0.0985, 0.7927], ["La", 0.8211, 0.7638, 0.7348], ["La", 0.0844, 0.7546, 0.8665], ["O", 0.6127, 0.252, 0.8511], ["O", 0.7208, 0.1575, 0.7484], ["O", 0.3569, 0.6658, 0.9619], ["La", 0.9674, 0.2231, 0.9266], ["La", 0.3793, 0.1875, 0.8092], ["O", 0.4883, 0.9943, 0.6371], ["O", 0.8387, 0.5404, 0.7223], ["O", 0.1874, 0.9499, 0.7818]]}, "definitions": "The barrier for holes is the channel's valence edge less the insulator's, and that for electrons is the insulator's conduction edge less the channel's. By our own rule, the glass's valence edge passes over one filled level for every 20 anions, which in oxides usually puts it 0.2 to 0.7 eV under the highest, and with nitrogen can put it further. Its conduction edge passes over up to as many empty levels that are spread over fewer than ten atoms.", "run_times": ["r²SCAN and HSE06 on the channel's crystal (8 atoms): 8 s on 16 vCPUs (Intel Xeon).", "melt, quench and vibrations of the glass with PET-MAD, 6 runs (97 atoms): 1,382 to 1,600 s each on 4 vCPUs (Intel Xeon).", "r²SCAN relaxation of the glass in the DFT code, 6 runs (97 atoms): 330 to 1,304 s each on 16 vCPUs (Intel Xeon).", "levels of the glass in the DFT code, once with HSE06 and twice with dielectric-dependent PBE0, 6 runs (97 atoms): 269 to 542 s each on 16 vCPUs (AMD EPYC, Intel Xeon).", "melt and quench of the insulator on the channel with PET-MAD, 10 runs (272 atoms): 745 to 1,387 s each on 16 vCPUs (AMD EPYC, Intel Xeon).", "r²SCAN relaxation of the stack in the DFT code, 10 runs (368 atoms): 270 to 1,021 s each on 16 vCPUs (AMD EPYC, Intel Xeon)."]}